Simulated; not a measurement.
{"title": "H• breaking the Si–O back bond of (*O)₂SiF₂, from the Si side, on α-cristobalite SiO₂(101) with 4.9 single silanols per nm² (after 1 HF)", "sort": "a radical's attack on a back bond", "process": "chemical etching, by neutral molecules or atoms in a vacuum, with no ions, light or solvent", "equation": "(*O)₂SiF₂ + H(g) → (*O)SiHF₂ + *O•", "notation": "A star marks an atom that is bound to the rest of the solid, a dot a dangling bond, and (g) one molecule or atom in the gas.", "surface": "α-cristobalite SiO₂(101) with 4.9 single silanols per nm². On the reacting Si atom, F took the place of OH. The surface had already been through (*O)₃SiF + HF(g) → (*O)₂SiF₂ + *OH. Each earlier step gave the lowest such product that a search found, whatever its barrier.", "molecules": ["H, hydrogen atom"], "series": [{"series": "A radical breaks one of a surface atom's bonds (the surface: α-cristobalite SiO₂(101) with 4.9 single silanols per nm²; the site: 1; the bond: to *O (a back bond); the atom's end groups: F₂; the atom's bonds to the solid: 2; the atom that the radical attacks: the reacting one; the earlier steps: 1 × HF)", "what_changes": "the etchant", "here": "H"}, {"series": "A radical breaks one of a surface atom's bonds (the etchant: H; the surface: α-cristobalite SiO₂(101) with 4.9 single silanols per nm²; the site: 1; the bond: to *O (a back bond); the atom's end groups: F₂; the atom's bonds to the solid: 2; the earlier steps: 1 × HF)", "what_changes": "the atom that the radical attacks", "here": "the reacting one"}, {"series": "A radical breaks one of a surface atom's bonds (the etchant: H; the atom's end groups: F₂; the atom's bonds to the solid: 2; the atom that the radical attacks: the reacting one; the earlier steps: 1 × HF; the kind of bond: one to the solid)", "what_changes": "the surface and its site", "here": "α-cristobalite SiO₂(101) with 4.9 single silanols per nm²; site 1; (*O)₂SiF₂; bond to *O (a back bond)"}, {"series": "A radical breaks one of a surface atom's bonds (the etchant: H; the surface: α-cristobalite SiO₂(101) with 4.9 single silanols per nm²; the site: 1; the atom's end groups at first: F; the atom that the radical attacks: the reacting one; the kind of bond: one to the solid; the earlier steps' gas: HF)", "what_changes": "the number of earlier steps on that atom", "here": "1, (*O)₂SiF₂, bond to *O (a back bond)"}], "method": {"slab": "The slab was cut from the bulk crystal, with two sheets of tetrahedra. Its lowest layers are held at the bulk's places, and their cut bonds are capped with H. Its top was annealed with the learned potential PET-MAD-S 1.6, and r²SCAN+rVV10 then chose among several forms. For this record DFT relaxed all but the 40 held atoms of the slab's 113 (Si₃₂H₁₆O₆₃F₂), in a periodic cell of 12.86 by 12.86 Å at 99° (1.63 nm²) that is 25 Å high.", "dft": "Plane-wave PAW DFT, with a cutoff of 570 eV (around which the plane waves fade out), the Γ point alone, Gaussian smearing of 0.01 eV and a dipole correction. Each gas is one molecule in a box, at the same cutoff. Structures were converged on r²SCAN+rVV10's own forces, to 0.03 eV/Å unless a doubt says otherwise, by our optimiser, in which a learned potential only chooses the next point. Each energy is then a single point with a search for lower electronic states, magnetic ones included. The values in HSE06-D3(BJ), rev-vdW-DF2 and RPBE are such single points on r²SCAN+rVV10's structures, and not those methods' own minima or saddles. RPBE has no dispersion term, so can put a state that dispersion binds, as it does a large adsorbed molecule, far too high.", "search": "Paths were searched with the potential PET-MAD (PET-MAD-S 1.6, learned from r²SCAN without spin), with D3(BJ) added. From 2 choices of reacting atoms it relaxed 162 poses with the bonds half made, tried to climb from 15 of them to saddles, and drove the bonds from 16 other starts, and found 23 paths, repeats included. 3 of the lowest paths were then tried in DFT. The record gives one that runs downhill from the gas if there is one, and otherwise the lowest, preferring those without side reactions. Each saddle has a negative curvature in DFT, and was followed down on both sides. A lower path, or another reaction altogether, may exist. Any barrier between the gas and the path's start wasn't searched for in DFT. Beside those counts, a second search from 28 new starts, with another learned potential, offered DFT two further paths. Paths that begin after some other reaction were refused. The lowest product was also sought by a second search, from new starts. Products with no other broken bond were also sought from every side of the bond. In a further try DFT led the etchant to the bond along 5 open lines, which PET-MAD had helped to choose. On a line, one of the etchant's atoms was held near points 0.2 Å apart while the rest relaxed roughly, and was then let go. Saddles were sought freely from the humps of any line that ended as asked. Of 5 starts, none gave the step's new bonds with no other change, and none took the etchant to another atom or bond.", "clusters": "A value “on a cluster” is the slab's in HSE06-D3(BJ), plus the named method's less HSE06-D3(BJ)'s on H5F2O2Si2, which is cut from each structure around the reacting atoms, with H on its 4 cut bonds. A gas is its own cluster. Those runs are the DFT code's, all-electron and scalar-relativistic, with the functionals in x2c-TZVPPall with added diffuse functions, and with no counterpoise correction. CCSD(T) is on restricted Hartree–Fock orbitals, with a frozen core and frozen natural orbitals, in x2c-TZVPPall, and MP2 adds the step to x2c-QZVPPall with diffuse functions, without extrapolating. Whatever the cluster leaves out, such as most of a molecule's binding by dispersion, stays the hybrid's. As a test of the cut, the change from r²SCAN+rVV10 to HSE06-D3(BJ) in the barrier differs by 0.03 eV between cluster and slab, or 1% of that value.", "zero_point_terms": "They are harmonic, from the vibrations of 7 atoms at and around the reacting bonds, with all the others held.", "warnings": "The optimiser's points go through the program's interface for dynamics, which can warn of a trajectory's energy whenever the search jumps to an unrelated structure. A real change of electronic state at a given structure shows against its single point, and is then listed as a doubt."}, "known_errors": ["For five abstractions of H from silanes and germane by H or Br atoms in the gas, whose measured activation energies are 0.03 to 0.22 eV, r²SCAN+rVV10 and HSE06-D3(BJ) gave no barrier, and CCSD(T) on r²SCAN+rVV10's paths was 67% too low, so all missed our mark. The highest step of one atom's removal didn't predict the measured activation energies of eight whole etches of Si and SiO₂, and missed our mark. Three of those, all by halogens or their atoms, had a stage for which no path to a stable product was found, and the other five were off by 0.8 eV on average (about 80%).", "In a random 44 steps with a whole barrier, a harder search from another seed moved that by a mean 0.04 eV (3%), and lowered no highest saddle by over 0.05 eV, but in two it found only a barrier 0.3 or 0.5 eV (5 or 48%) higher. Of eight with a partial or stray path, it lowered one by 1.05 eV (75% of those barriers' mean). Of 11 with no barrier, it gave a saddle in one. ", "Energies are electronic ones, extrapolated to no smearing, with no zero-point, thermal or entropy terms and no spin–orbit coupling. They hold for this slab and coverage, and the slab's size wasn't varied for this case.", "A surface that earlier steps prepared may not be in its lowest form. ", "A radical's barrier depends on the side from which it comes, and even a harder search can miss the best side. "], "doubts": ["Semilocal DFT spreads an unpaired electron too widely, which usually lowers a radical's barriers, and can remove them."], "reacting_bonds": {"mechanism_searched": "The radical binds to the reacting Si atom, and the bond parts. An attack on the bond's other atom is another step.", "site_and_mechanism": "directly", "bonds_to_form": ["Si81–H114"], "bonds_to_break": ["Si81–O78"]}, "outcome": "One saddle was found on the path.", "values": [{"quantity": "barrier", "definition": "The energy of the saddle less that of the path's start.", "eV": {"r²SCAN+rVV10": 2.22, "CCSD(T) on a cluster": 2.92, "HSE06-D3(BJ)": 2.53, "rev-vdW-DF2": 1.82, "RPBE": 1.85, "ωB97M-V on a cluster": 2.67}, "agreement": "The slab's 3 methods with dispersion span 0.71 eV, or 32% of r²SCAN+rVV10's value.", "zero_point_term_to_add_eV": {"r²SCAN+rVV10": 0.1}}, {"quantity": "saddle's energy from the gas", "definition": "The energy of the saddle less that of the reactants apart. It's negative where the saddle lies below the gas's level.", "eV": {"r²SCAN+rVV10": 2.14, "CCSD(T) on a cluster": 2.89, "HSE06-D3(BJ)": 2.49, "rev-vdW-DF2": 1.75, "RPBE": 1.93, "ωB97M-V on a cluster": 2.66}, "agreement": "The slab's 3 methods with dispersion agree on the sign, and span 0.74 eV, or 35% of r²SCAN+rVV10's value. RPBE, without dispersion, has the same sign as r²SCAN+rVV10.", "zero_point_term_to_add_eV": {"r²SCAN+rVV10": 0.13}}, {"quantity": "reverse barrier", "definition": "The energy of the saddle less that of the path's end.", "eV": {"r²SCAN+rVV10": 0.41, "CCSD(T) on a cluster": 0.93, "HSE06-D3(BJ)": 0.66, "rev-vdW-DF2": 0.21, "RPBE": 0.51, "ωB97M-V on a cluster": 0.8}, "agreement": "The slab's 3 methods with dispersion span 0.45 eV, or 110% of r²SCAN+rVV10's value.", "zero_point_term_to_add_eV": {"r²SCAN+rVV10": -0.04}}, {"quantity": "largest rise", "definition": "Each method's own largest rise from one state to a later one, between the reactants and the products, among the states that it calculated. In r²SCAN+rVV10 it's from the path's start to the saddle.", "eV": {"r²SCAN+rVV10": 2.22, "CCSD(T) on a cluster": 2.92, "HSE06-D3(BJ)": 2.53, "rev-vdW-DF2": 1.82, "RPBE": 1.93, "ωB97M-V on a cluster": 2.67}, "agreement": "The slab's 3 methods with dispersion span 0.71 eV, or 32% of r²SCAN+rVV10's value.", "zero_point_term_to_add_eV": {"r²SCAN+rVV10": 0.1}}, {"quantity": "adsorption energy", "definition": "The energy of the path's start less that of the reactants apart. It's negative where the gas binds, before it reacts. Only places near the reacting sites were searched.", "eV": {"r²SCAN+rVV10": -0.08, "CCSD(T) on a cluster": -0.03, "HSE06-D3(BJ)": -0.03, "rev-vdW-DF2": -0.07, "RPBE": 0.08, "ωB97M-V on a cluster": -0.01}, "agreement": "The slab's 3 methods with dispersion agree on the sign, and span 0.05 eV. RPBE, without dispersion, has the opposite sign to r²SCAN+rVV10.", "zero_point_term_to_add_eV": {"r²SCAN+rVV10": 0.03}}, {"quantity": "reaction energy", "definition": "The energy of the path's end less that of the reactants apart. It's negative where the step releases energy. The product is the minimum in which this path ends, and may not be the lowest.", "eV": {"r²SCAN+rVV10": 1.73, "CCSD(T) on a cluster": 1.96, "HSE06-D3(BJ)": 1.84, "rev-vdW-DF2": 1.55, "RPBE": 1.42, "ωB97M-V on a cluster": 1.86}, "agreement": "The slab's 3 methods with dispersion agree on the sign, and span 0.29 eV, or 17% of r²SCAN+rVV10's value. RPBE, without dispersion, has the same sign as r²SCAN+rVV10.", "zero_point_term_to_add_eV": {"r²SCAN+rVV10": 0.17}}], "rate_constants": {"about": "log₁₀ of rates in s⁻¹ over one saddle at one site, by harmonic transition-state theory. Each takes its method's energies, and r²SCAN+rVV10's quantum vibrations of the atoms that the zero-point terms cover, with those under 50 cm⁻¹ raised to that. The spread is that of the methods with dispersion. It isn't the whole error, since tunnelling, other paths, anharmonic motion and the other atoms' entropy are left out. None is given where a barrier is too low for the theory, or from a molecule that the method binds by under 3kT. They haven't been checked against measurements, and aren't rates of growth or etching.", "tables": [{"of": "From the gas over the saddle. It's for a free site and an ideal gas at 1 Torr, and holds while adsorbed molecules mostly desorb again. None is given where they would mostly fill the site.", "rates": [{"celsius": 25, "log10_per_second": {"r²SCAN+rVV10": -32.7, "CCSD(T) on a cluster": -45.5, "HSE06-D3(BJ)": -38.8, "rev-vdW-DF2": -26.2, "RPBE": -29.3, "ωB97M-V on a cluster": -41.6}, "spread_in_decades": 19.3}, {"celsius": 250, "log10_per_second": {"r²SCAN+rVV10": -16.4, "CCSD(T) on a cluster": -23.7, "HSE06-D3(BJ)": -19.9, "rev-vdW-DF2": -12.7, "RPBE": -14.5, "ωB97M-V on a cluster": -21.5}, "spread_in_decades": 11.0}, {"celsius": 600, "log10_per_second": {"r²SCAN+rVV10": -7.8, "CCSD(T) on a cluster": -12.2, "HSE06-D3(BJ)": -9.9, "rev-vdW-DF2": -5.6, "RPBE": -6.6, "ωB97M-V on a cluster": -10.9}, "spread_in_decades": 6.6}]}, {"of": "Backwards from the path's end over the saddle.", "rates": [{"celsius": 25, "log10_per_second": {"r²SCAN+rVV10": 5.9, "CCSD(T) on a cluster": -2.9, "HSE06-D3(BJ)": 1.6, "rev-vdW-DF2": 9.3, "RPBE": 4.2, "ωB97M-V on a cluster": -0.7}, "spread_in_decades": 12.2}, {"celsius": 250, "log10_per_second": {"r²SCAN+rVV10": 8.7, "CCSD(T) on a cluster": 3.6, "HSE06-D3(BJ)": 6.2, "rev-vdW-DF2": 10.6, "RPBE": 7.7, "ωB97M-V on a cluster": 4.9}, "spread_in_decades": 7.0}, {"celsius": 600, "log10_per_second": {"r²SCAN+rVV10": 10.1, "CCSD(T) on a cluster": 7.1, "HSE06-D3(BJ)": 8.7, "rev-vdW-DF2": 11.3, "RPBE": 9.5, "ωB97M-V on a cluster": 7.9}, "spread_in_decades": 4.2}]}]}, "notes": ["A separate search over sites and conformers found no product of this equation alone that lies more than 0.05 eV below this path's."], "states": {"about": "All of these are r²SCAN+rVV10's, unless a key names another method. An atom's number is its place in the cell, and a bonded neighbour is any atom within about 1.3 times the sum of the covalent radii, which at a saddle can be a mere contact. Energies count from the surface before the step, with any arriving gas far away. An imaginary wavenumber is from DFT's curvature along a direction that the optimiser's model gave, so its size is a lower limit. Stiff vibrations are the harmonic ones above 1300 cm⁻¹, of the atoms around the reacting bonds alone. Atoms' moments are Hirshfeld's. A slab's gap and edges are those of the whole thin slab at its k-points, surface states and underside included, so they aren't the material's own. The dipole is the whole cell's, and is positive where its positive end is on top.", "in_order": [{"state": "the surface before the step", "is": "a minimum", "lengths_Å": {"Si81–O78": 1.6}, "bonded_neighbours_Å": {"O78": "Si81 1.60, Si54 1.61", "Si81": "F112 1.57, F111 1.58, O78 1.60, O85 1.60"}, "bader_charges_e": {"O78": -1.69, "Si81": 3.39}, "gap_eV": {"r²SCAN+rVV10": 6.63, "HSE06-D3(BJ)": 7.74}, "band_edges_from_the_vacuum_eV": {"r²SCAN+rVV10": {"highest_filled": -8.2, "lowest_empty": -1.57}, "HSE06-D3(BJ)": {"highest_filled": -9.13, "lowest_empty": -1.39}}, "dipole_e_Å": -0.15, "angles_deg": {"Si81–O78–Si54": 168}}, {"state": "the arriving gas", "is": "an atom of H", "bonded_neighbours_Å": {"H114": "none"}, "bader_charges_e": {"H114": 0.0}, "moments_muB": {"molecule": 1.0, "H114": 1.0}}, {"state": "the path's start", "is": "a minimum", "energy_eV": -0.08, "lengths_Å": {"Si81–H114": 3.87, "Si81–O78": 1.6}, "bonded_neighbours_Å": {"O78": "Si81 1.60, Si54 1.61", "Si81": "F112 1.57, F111 1.58, O85 1.60, O78 1.60", "H114": "none"}, "bader_charges_e": {"O78": -1.69, "Si81": 3.39, "H114": 0.01}, "moments_muB": {"cell": 1.0, "H114": 0.89}, "gap_eV": {"r²SCAN+rVV10": 5.0, "HSE06-D3(BJ)": 6.82}, "dipole_e_Å": -0.18}, {"state": "the saddle", "is": "a saddle", "energy_eV": 2.14, "lengths_Å": {"Si81–H114": 1.51, "Si81–O78": 1.86}, "angles_deg": {"O78–Si81–H114": 170}, "imaginary_wavenumber_per_cm": 456, "stiff_vibrations_per_cm": [1965], "bonded_neighbours_Å": {"O78": "Si54 1.64, Si81 1.86", "Si81": "H114 1.51, F112 1.61, F111 1.63, O85 1.63, O78 1.86", "H114": "Si81 1.51"}, "bader_charges_e": {"O78": -1.21, "Si81": 3.29, "H114": -0.61}, "moments_muB": {"cell": 1.0, "O78": 0.52, "F111": 0.11}, "gap_eV": {"r²SCAN+rVV10": 0.21, "HSE06-D3(BJ)": 0.83}, "dipole_e_Å": -0.28}, {"state": "the path's end", "is": "a minimum", "energy_eV": 1.73, "lengths_Å": {"Si81–H114": 1.46, "Si81–O78": 2.97}, "stiff_vibrations_per_cm": [2326], "bonded_neighbours_Å": {"O78": "Si54 1.65", "Si81": "H114 1.46, F112 1.58, F111 1.58, O85 1.61", "H114": "Si81 1.46"}, "bader_charges_e": {"O78": -0.92, "Si81": 3.25, "H114": -0.69}, "moments_muB": {"cell": 1.0, "O78": 0.82}, "gap_eV": {"r²SCAN+rVV10": 1.72, "HSE06-D3(BJ)": 3.27}, "dipole_e_Å": -0.02}]}, "structures": {"about": "Positions in Å of the reacting groups and the atoms that hold them, with the vacuum along +z. The minima and saddles are r²SCAN+rVV10's. The slab is periodic in its plane, so two bonded atoms may be printed a cell apart.", "the path's start": "Si54 4.55 0.51 11.30; O78 5.67 0.67 12.45; Si81 6.88 0.54 13.49; O85 8.31 0.89 12.88; F111 6.57 1.57 14.64; F112 6.89 -0.87 14.18; H114 9.98 2.37 14.90", "the saddle": "Si54 4.64 0.46 11.32; O78 5.91 0.44 12.35; Si81 7.01 0.53 13.85; O85 8.29 0.91 12.89; F111 5.88 1.64 14.24; F112 6.65 -1.01 14.14; H114 7.72 0.76 15.16", "the path's end": "Si54 4.53 0.37 11.27; O78 5.59 0.37 12.54; Si81 7.88 0.77 14.38; O85 8.41 0.78 12.85; F111 6.78 1.87 14.61; F112 7.23 -0.63 14.68; H114 8.97 1.01 15.32"}, "run_times": ["r²SCAN+rVV10 relaxation, with the learned potential PET-MAD choosing the steps, 14 runs (111 to 114 atoms): 30 to 901 s each on 16 vCPUs (AMD EPYC, Intel Xeon, Intel Xeon 6975P-C).", "r²SCAN+rVV10 single point, with a search for lower electronic states, 17 runs (111 to 114 atoms): 40 to 516 s each on 16 vCPUs (AMD EPYC, Intel Xeon).", "search for the lowest product with the learned potential PET-MAD and D3(BJ), 2 runs (113 to 114 atoms): 465 to 576 s each on 16 vCPUs (AMD EPYC).", "r²SCAN+rVV10 relaxation of a molecule in the DFT code, with the learned potential PET-MAD choosing the steps, 2 runs (1 to 2 atoms): 11 to 28 s each on 8 vCPUs (AMD EPYC).", "r²SCAN+rVV10 single point of a molecule in the DFT code, with a search for lower electronic states, 2 runs (1 to 2 atoms): 17 to 33 s each on 8 vCPUs (AMD EPYC).", "relaxations with the learned potential PET-MAD and D3(BJ) (113 atoms): 721 s on 8 vCPUs (AMD EPYC).", "search for the step's paths with the learned potential PET-MAD and D3(BJ) (114 atoms): 4,467 s on 16 vCPUs (AMD EPYC).", "starts for a second search with the learned potential PET-MAD and D3(BJ) (114 atoms): 236 s on 8 vCPUs (Intel Xeon).", "searches for saddles and their ends with a learned potential, and not DFT (114 atoms): 99 s on one shared H100.", "single points on a second search's paths with the learned potential PET-MAD and D3(BJ) (114 atoms): 114 s on 4 vCPUs (Intel Xeon).", "r²SCAN+rVV10 search for saddles and their ends in the DFT code, with the learned potential PET-MAD choosing the steps (114 atoms): 10,991 s on 16 vCPUs (Intel Xeon).", "first guesses at the step's saddles with the learned potential PET-MAD and D3(BJ) (114 atoms): 384 s on 16 vCPUs (AMD EPYC).", "relaxations with a learned potential, and not DFT (114 atoms): 55 s on one shared H100.", "checks of the proposed structures with the learned potential PET-MAD and D3(BJ) (114 atoms): 49 s on 8 vCPUs (AMD EPYC).", "rev-vdW-DF2 single point of a molecule in the DFT code, with a search for lower electronic states (1 atoms): 14 s on 8 vCPUs (AMD EPYC).", "RPBE single point of a molecule in the DFT code, with a search for lower electronic states (1 atoms): 9 s on 8 vCPUs (AMD EPYC).", "HSE06-D3(BJ) single point of a molecule in the DFT code, with a search for lower electronic states (1 atoms): 10 s on 8 vCPUs (AMD EPYC).", "rev-vdW-DF2 single point, with a search for lower electronic states (113 atoms): 35 s on 16 vCPUs (AMD EPYC).", "RPBE single point, with a search for lower electronic states (113 atoms): 25 s on 16 vCPUs (AMD EPYC).", "HSE06-D3(BJ) single point, with a search for lower electronic states (113 atoms): 15 s on one H100.", "rev-vdW-DF2 single points on 3 structures in the DFT code, with a search for lower electronic states (114 atoms): 280 s on 16 vCPUs (Intel Xeon 6975P-C).", "RPBE single points on 3 structures in the DFT code, with a search for lower electronic states (114 atoms): 149 s on 16 vCPUs (AMD EPYC).", "HSE06-D3(BJ) single points on 3 structures in the DFT code, with a search for lower electronic states (114 atoms): 1,483 s on 16 vCPUs (Intel Xeon).", "r²SCAN+rVV10 force constants by finite differences in the DFT code, 4 runs (113 to 114 atoms): 783 to 1,226 s each on 16 vCPUs (AMD EPYC, Intel Xeon 6975P-C, Intel Xeon Platinum 8259CL).", "r²SCAN+rVV10 force constants by finite differences in the DFT code (1 atoms): 32 s on 8 vCPUs (AMD EPYC).", "search for open lines to the bond with the learned potential PET-MAD and D3(BJ) (114 atoms): 806 s on 16 vCPUs (AMD EPYC).", "r²SCAN+rVV10 search for a direct attack in the DFT code, with the learned potential PET-MAD choosing the steps, 5 runs (114 atoms): 491 to 811 s each on 16 vCPUs (AMD EPYC, Intel Xeon).", "search for an intact product with the learned potential PET-MAD and D3(BJ) (114 atoms): 623 s on 16 vCPUs (Intel Xeon).", "single points of a molecule or a capped cluster in HSE06-D3(BJ), ωB97M-V, r²SCAN+rVV10, in a triple-zeta basis, in the DFT code, 5 runs (1 to 11 atoms): 4 to 93 s each on 8 vCPUs (AMD EPYC, Intel Xeon).", "CCSD(T) of a molecule or a capped cluster in a triple-zeta basis, with MP2 in a quadruple-zeta one, in the DFT code, 4 runs (10 to 11 atoms): 38 to 359 s each on 16 vCPUs (AMD EPYC, Intel Xeon).", "CCSD(T) of a molecule or a capped cluster in a triple-zeta basis, with MP2 in a quadruple-zeta one, in the DFT code (1 atoms): 3 s on 8 vCPUs (AMD EPYC)."]}